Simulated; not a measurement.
{"formula": "RhSbAs", "space_group": "P2_1/c", "property": "band gap under pressure", "method": {"name": "r²SCAN, from cells of slightly less and more volume with the shape and atoms relaxed, at 0 K", "program": "dft", "known_error": "In our tests of r²SCAN on nine mostly stiff crystals without moments, the gap's dE/d ln V was on average 1.0 eV from the measured one and its dE/dP 7 meV per GPa, though a soft crystal's error per GPa can be many times that."}, "notes": ["The slopes leave out spin–orbit coupling, which can change them."], "caution": "The crystal's structure or ground state is in some doubt; see the notes after the results.", "values": {"gap_slope_with_pressure_meV_per_GPa": 9.5, "gap_slope_with_log_volume_eV": -1.23, "least_direct_gap_slope_with_log_volume_eV": -2.6, "hydrostatic_bulk_modulus_GPa": 130}, "structure": {"cell": {"a": 6.384, "b": 6.352, "c": 6.433, "beta": 114.83}, "sites": [["Rh", "4e", 0.2152, 0.008, 0.2062], ["Sb", "4e", 0.3445, 0.6285, 0.134], ["As", "4e", 0.1524, 0.1368, 0.8252]], "relaxed_in": "r²SCAN", "starting_structure": "a calculated one from the Materials Project"}, "ground_state": {"method": "r²SCAN", "program": "dft", "energy_above_hull_meV_per_atom": 0, "band_gap_eV": 0.41, "band_gap_with_spin_orbit_eV": 0.38, "magnetic_order": "none"}, "notes_on_the_results": {"notes": ["With 2% less and more volume (steps of 0.02 in ln V), and the shape and atoms relaxed, the pressure changes by +2.72 and −2.47 GPa, which is a bulk modulus of 130 GPa. Each 1% of volume changes a by 0.33%, b by 0.30% and c by 0.31%, and the angles too.", "The r²SCAN gap changes by +26 meV when squeezed and by −23 meV when stretched, so dE/d ln V is −1.23 eV and dE/dP is 9.5 meV per GPa.", "The least direct gap changes by +54 meV when squeezed and by −50 meV when stretched, so its dE/d ln V is −2.60 eV and its dE/dP is 20.0 meV per GPa.", "The remaining notes are on the crystal's structure and ground state.", "In r²SCAN, a gap as narrow as this crystal's is often half the real one, or less."]}, "run_times": {"this_property": ["r²SCAN relaxation in a fixed cell, 7 runs (12 atoms, 180 k-points): from 13 s (1 step) to 23 s (5 steps) on 16 vCPUs (AMD EPYC), summing to 2.1 min.", "r²SCAN single point with band energies, 3 runs (12 atoms, 90 k-points): from 8 s to 9 s (both of those: bands at 63 k-points) on 16 vCPUs (AMD EPYC), summing to 26 s.", "Together these used 41 vCPU-minutes."]}}